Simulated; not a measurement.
{"formula": "Ba2MgZn", "space_group": "P4/mmm", "property": "Bader charges", "method": {"name": "r²SCAN, with Bader's analysis of the density", "program": "our DFT code", "known_error": "In our tests on over 100 crystals, our DFT code's and VASP's mean charges of an element differed by 0.01 e in the median, and by about 0.3 e at most, in perchlorates, where our DFT code's match a calculation with all the electrons."}, "notes": ["A Bader charge is not an oxidation state: in a salt it's usually smaller, and in an alloy it also counts how the atoms share the space.", "Our own script averages the atoms' charges, and gives any maximum of the density on a bond between two like atoms of a non-metal or metalloid to those atoms.", "Electrons between the atoms, as in an electride, count as an atom's unless the density has a maximum there."], "caution": "The crystal's structure or ground state is in some doubt; see the notes after the results.", "structure": {"cell": {"a": 5.979, "c": 4.238}, "sites": [["Ba", "2e", 0, 0.5, 0.5], ["Mg", "1a", 0, 0, 0], ["Zn", "1c", 0.5, 0.5, 0]], "relaxed_in": "r²SCAN", "starting_structure": "a calculated one from the Alexandria database"}, "values": {"mean_charges_e": {"Ba": 0.95, "Mg": -0.77, "Zn": -1.13}, "mean_basin_volumes_Å3": {"Ba": 34.4, "Mg": 40.9, "Zn": 41.9}}, "ground_state": {"method": "r²SCAN", "program": "our DFT code", "energy_above_hull_meV_per_atom": 66, "magnetic_order": "none"}, "notes_on_the_results": {"notes": ["The remaining notes are on the crystal's structure and ground state.", "Another structure of this formula, one from Alexandria in space group P4/mmm too but with its atoms arranged differently, lies 30 meV per atom below the crystal."]}, "run_times": {"this_property": ["Our DFT code, r²SCAN single point with Bader charges (4 atoms, 1,408 k-points): 21 s on 4 vCPUs (Intel Xeon)."]}}